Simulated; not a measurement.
{"formula": "PdPt3Si2", "space_group": "Pmc2_1", "property": "relaxed structure and formation energy", "method": {"name": "r²SCAN", "program": "our DFT code", "known_error": "On alloys and other crystals with few anions or none in our tests, it missed measured formation enthalpies by 0.05 eV per atom and volumes by 1.5% on average. Its competing phases and elements may have used any of our builds. Put on one zero, their energies agreed within 0.13 meV per atom in nine of ten, but about one magnetic run in fifty ended in another state."}, "notes": ["A learned potential took the relaxation's first steps, and DFT finished it. No distortion of lower symmetry was looked for, except any that an order of spins or orbitals brings, so the crystal may be unstable against one.", "The values with spin–orbit coupling rest on a further run, with no atom moved. All the others leave it out. In our tests on six compounds, our DFT code and VASP differed by 0.01 eV per atom on average in the coupling's effect on the formation energy.", "The hull is built from a list of measured and predicted phases of these elements, in the same method. Most of those were relaxed by a learned potential and then loosely by DFT, which in a few left the potential's cell as it was.", "In our tests the cohesive energies of 22 transition metals missed by 0.4 eV per atom on average, and a compound carries its elements' errors in proportion.", "The states at the Fermi level are averaged over about 0.1 eV.", "A label such as Pt1 counts that element's sites, in the structure's order.", "The formation energy is relative to fcc Pd (ferromagnetic in r²SCAN, unlike the real metal; the moments lower that metal by about 10 meV per Pd atom), fcc Pt and diamond Si.", "Our list of phases has no other structure of this formula, so none was compared."], "structure": {"cell": {"a": 3.735, "b": 7.297, "c": 6.416}, "sites": [["Pd", "2a", 0, 0.0885, 0], ["Pt", "2a", 0, 0.3308, 0.3989], ["Pt", "2b", 0.5, 0.1721, 0.6702], ["Pt", "2b", 0.5, 0.3921, 0.0599], ["Si", "2a", 0, 0.3666, 0.7836], ["Si", "2b", 0.5, 0.1311, 0.2915]], "relaxed_in": "r²SCAN", "before_relaxation": {"source": "a calculated one from the Alexandria database", "space_group": "Pmc2_1", "cell": {"a": 3.757, "b": 7.383, "c": 6.434}, "sites": [["Pd", "2a", 0, 0.0878, 0], ["Pt", "2a", 0, 0.3307, 0.3987], ["Pt", "2b", 0.5, 0.1722, 0.6705], ["Pt", "2b", 0.5, 0.3941, 0.0613], ["Si", "2a", 0, 0.3671, 0.7842], ["Si", "2b", 0.5, 0.1306, 0.2904]]}}, "values": {"formation_energy_eV_per_atom": -0.704, "energy_above_hull_meV_per_atom": 54, "cohesive_energy_eV_per_atom": 5.78, "band_gap_eV": 0.0, "states_at_fermi_level_per_eV_per_atom": 0.16, "unenhanced_sommerfeld_coefficient_mJ_per_K2_per_mol_of_atoms": 0.38, "density_g_per_cm3": 14.2, "volume_Å3_per_atom": 14.57, "magnetic_order": "none", "formation_energy_with_spin_orbit_eV_per_atom": -0.671, "band_gap_with_spin_orbit_eV": 0.0, "states_at_fermi_level_with_spin_orbit_per_eV_per_atom": 0.16, "dimensions_of_bonding": 3, "is_polar": true, "nearest_neighbours_Å": {"Pt–Si": 2.33, "Pd–Si": 2.46}, "neighbours": {"Pd": "5 Si (1 at 2.46, 2 at 2.66 and 2 at 2.80 Å) and 8 Pt at 2.88 to 3.13 Å", "Pt1": "4 Si (1 at 2.33, 2 at 2.47 and 1 at 2.48 Å), 6 Pt (2 at 2.80, 2 at 2.90 and 2 at 2.94 Å) and 2 Pd at 3.11 and 3.13 Å [distorted cuboctahedron]", "Pt2": "4 Si (1 at 2.35, 1 at 2.45 and 2 at 2.46 Å), 3 Pt (2 at 2.80 and 1 at 2.97 Å) and 4 Pd (2 at 2.88 and 2 at 2.89 Å)", "Pt3": "5 Si (1 at 2.42, 2 at 2.58 and 2 at 2.94 Å), 5 Pt (2 at 2.90, 2 at 2.94 and 1 at 2.97 Å) and 2 Pd at 2.92 Å", "Si1": "8 Pt (6 at 2.33 to 2.58 and 2 at 2.94 Å) and 1 Pd at 2.46 Å", "Si2": "5 Pt at 2.35 to 2.47 Å and 4 Pd (2 at 2.66 and 2 at 2.80 Å)"}, "shortest_distances_of_other_pairs_Å": {"Pd–Pd": 3.46, "Si–Si": 3.73}, "lowest_mixture_of_other_formulas": [{"formula": "Pt2Si", "space_group": "I4/mmm", "share_of_atoms": 0.5, "formation_energy_eV_per_atom": -0.769, "structure_is_from": "the Materials Project"}, {"formula": "PdPtSi", "space_group": "Pnma", "share_of_atoms": 0.5, "formation_energy_eV_per_atom": -0.748, "structure_is_by_analogy": true}], "energy_above_that_mixture_meV_per_atom": 54}, "notes_on_the_results": {"notes": ["The relaxed crystal is itself among the listed phases, one from Alexandria.", "No lower state came from starting with parallel spins.", "Its electrons could fill whole bands, but these overlap the next by at least 0.90 eV."]}, "run_times": {"relaxation_and_ground_state": ["The learned potential PET-MAD, first guess at the structure, which DFT may not use (12 atoms): 16 s on 4 vCPUs (AMD EPYC).", "Our DFT code, r²SCAN single point, 5 runs (12 atoms): from 16 s (200 k-points, light settings) to 34 s (500 k-points) on 4 vCPUs (AMD EPYC), summing to 2.0 min.", "Our DFT code, r²SCAN relaxation, 2 runs (12 atoms): 18 s (224 k-points, 6 steps) and 20 s (500 k-points, 4 steps) on 16 vCPUs (AMD EPYC).", "Our DFT code, r²SCAN single point with band energies (12 atoms, 270 k-points, bands at 246 k-points): 27 s on 16 vCPUs (AMD EPYC).", "Our DFT code, r²SCAN single point with density of states (12 atoms, 108 k-points, 864-point k-mesh for the density of states): 17 s on 16 vCPUs (AMD EPYC).", "Our DFT code, r²SCAN+SOC single point with density of states (12 atoms, 108 k-points, 864-point k-mesh for the density of states): 39 s on 16 vCPUs (AMD EPYC).", "Together these used 41 vCPU-minutes."]}}